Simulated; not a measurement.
{"formula": "Co3MnN4", "space_group": "I-42m", "property": "orbital make-up of the electronic states", "method": {"name": "r²SCAN, with Löwdin's projections of the states", "program": "our DFT code", "known_error": "In our tests on 61 crystals, our DFT code and VASP agreed within 0.05 eV on a centre and 1 point on a share nine times in ten, but another choice of orbitals often changes a share by 10 to 60% of itself, and typically moves a centre by 0.1 eV, or by 0.3 for an early metal's d and 0.7 for a metal's p."}, "notes": ["Our DFT code projects the states on free atoms' orbitals, made orthogonal by Löwdin's method, and our own script averages over energy, so counts and shares are approximate.", "A shell's centre is the mean energy of the middle 80% of its filled states, over all its element's atoms, and its marks are the means around their 10% and 90% points. Its count includes its share of the bonds, so a formally empty shell has one too.", "What a shell has below the lowest energy that is counted, as in the 2s bands of N, O and F, is left out, so its count can be short.", "Energies are from the Fermi level, and states are counted down to −12 eV. A shell may have gaps between its marks, so its centre is a mean and needn't be a level. Weight in a distant band can pull a mark far out, and the centre too.", "Densities of states are of both spins, and are converged to about 5%, except beside narrow peaks and in dips. Those at the Fermi level are averaged over about 0.1 eV, so beside a steep edge they take in its tail.", "The rest of the states lies in shells that aren't named, such as most elements' outer s, or in no orbital, as between the atoms. Most metals' empty p shells aren't projected on, so their neighbours' counts and shares take in part of that weight.", "The remaining notes are on the crystal's structure and ground state.", "r²SCAN can give a metal moments that are too large, or that the real one lacks, and can choose the wrong order.", "r²SCAN puts the magnetic metals Cr, Fe and Co too low in energy beside many of their compounds, so this crystal's energy above the hull may be too high."], "caution": "The crystal's structure or ground state is in some doubt; see the notes after the results.", "values": {"filled_shells": {"Co 3d": {"electrons_per_atom": 7.3, "centre_eV": -2.85, "lower_mark_eV": -6.0, "upper_mark_eV": -0.8}, "Mn 3d": {"electrons_per_atom": 5.3, "centre_eV": -3.4, "lower_mark_eV": -6.5, "upper_mark_eV": -0.8}, "N 2p": {"electrons_per_atom": 4.2, "centre_eV": -5.34, "lower_mark_eV": -6.9, "upper_mark_eV": -1.8}}, "states_at_the_fermi_level_per_eV_per_atom": 0.31, "mean_states_per_eV_per_atom_in_ranges_from_the_fermi_level": {"−1.5 to 0 eV": 0.72, "−0.3 to 0 eV": 0.33, "0 to 0.3 eV": 0.42, "0 to 1.5 eV": 0.59}, "shares_at_the_fermi_level_percent": {"Co 3d": 54, "N 2p": 29, "Mn 3d": 12, "the rest": 6}, "states_at_the_fermi_level_per_eV_per_atom_of_its_element": {"Co 3d": 0.44, "Mn 3d": 0.29, "N 2p": 0.18}}, "structure": {"cell": {"a": 4.291, "c": 8.602}, "sites": [["Co", "2a", 0, 0, 0], ["Co", "4d", 0, 0.5, 0.25], ["Mn", "2b", 0, 0, 0.5], ["N", "8i", 0.2413, 0.2413, 0.3785]], "relaxed_in": "r²SCAN", "starting_structure": "a calculated one from the Alexandria database"}, "ground_state": {"method": "r²SCAN", "program": "our DFT code", "energy_above_hull_meV_per_atom": 106, "magnetic_order": "ferrimagnetic"}, "notes_on_the_results": {"notes": ["Within 1.5 eV of the Fermi level the density of states, per eV and atom and averaged over about 0.1 eV, is highest (1.07) at −0.70 eV. Within 1.5 eV of the Fermi level it is lowest (0.31) at −0.05 eV.", "The remaining notes are on the crystal's structure and ground state.", "Against the structure on which the magnetic orders were first compared, the lowest one's relaxation strains the crystal by up to 1.2%."]}, "run_times": {"this_property": ["Our DFT code, r²SCAN single point with density of states (8 atoms, 9×9×9 k-mesh, 17×17×17 k-mesh for the density of states, spin-polarised): 47 s on 16 vCPUs (AMD EPYC)."]}}